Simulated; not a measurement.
{"formula": "Pt(NH3)2(OH)2Cl2", "space_group": "P2_1/m", "property": "spin–orbit splittings at the band edges", "method": {"name": "r²SCAN with spin–orbit coupling", "program": "dft", "known_error": "In our tests on 11 semiconductors with no atom heavier than tellurium, r²SCAN's split-off energies were typically 5% under the measured ones (in Carrier and Wei, arXiv:cond-mat/0403409), while its gaps are usually too narrow, and its spin splittings have had only one test against measurement (Sakano et al., arXiv:1205.3005)."}, "notes": ["The bands, and so the gap, were made self-consistent with spin–orbit coupling, with no atom moved.", "The crystal has an inversion, which with time reversal keeps every level twofold, so no band's spins are split.", "Coordinates of k are in the reciprocal axes of the conventional cell.", "The remaining notes are on the crystal's structure and ground state.", "In a crystal of molecules, the gap in r²SCAN+rVV10 was typically 35 to 45% narrower than by G₀W₀ in our tests."], "values": {"r²SCAN_gap_without_the_coupling_eV": 2.82, "r²SCAN_gap_with_the_coupling_eV": 2.74, "valence_top_at": "Γ", "conduction_bottom_at": "near k = (0.43, 0, 0.41)", "valence_spin_splitting_meV": 0, "valence_spin_splitting_coefficient_α_eV_Å": 0, "conduction_spin_splitting_meV": 0, "conduction_spin_splitting_coefficient_α_eV_Å": 0}, "structure": {"cell": {"a": 6.379, "b": 7.395, "c": 6.565, "beta": 89.34}, "sites": [["N", "4f", 0.2018, 0.0259, 0.2636], ["H", "2e", 0.1818, 0.25, 0.7018], ["H", "2e", 0.8295, 0.25, 0.1045], ["H", "4f", 0.1123, 0.0739, 0.1459], ["H", "4f", 0.146, 0.0817, 0.3981], ["H", "4f", 0.3515, 0.0712, 0.2423], ["Pt", "2e", 0.7961, 0.25, 0.7333], ["O", "2e", 0.0763, 0.25, 0.5958], ["O", "2e", 0.9404, 0.25, 0.0013], ["Cl", "2e", 0.4694, 0.25, 0.8966], ["Cl", "2e", 0.6483, 0.25, 0.4088]], "relaxed_in": "r²SCAN+rVV10", "starting_structure": "a calculated one from the Open Quantum Materials Database"}, "ground_state": {"method": "r²SCAN+rVV10", "program": "dft", "energy_above_hull_meV_per_atom": 73, "magnetic_order": "none"}, "notes_on_the_results": {"notes": ["Without the coupling, neither edge is a threefold level that lies clear of the other bands, so no split-off energy is given."]}, "run_times": {"this_property": ["r²SCAN single point (30 atoms, 36 k-points): 12 s on 4 vCPUs (AMD EPYC).", "r²SCAN single point (30 atoms, 128 k-points): 7 s on 16 vCPUs (AMD EPYC).", "r²SCAN single point with band energies, 3 runs (30 atoms, 36 k-points): from 5 s (bands at 21 k-points) to 14 s (bands at 98 k-points) on 16 vCPUs, summing to 24 s.", "r²SCAN+SOC single point with band energies (30 atoms, 36 k-points, with a search for the band edges over many further k-points): 15 s on 16 vCPUs (AMD EPYC).", "Together these used 13 vCPU-minutes."]}}